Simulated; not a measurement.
{"formula": "WMo2Te6", "space_group": "P3m1", "property": "band gap under pressure", "method": {"name": "r²SCAN+rVV10, from cells of slightly less and more volume with the shape and atoms relaxed, at 0 K", "program": "dft", "known_error": "In our tests of r²SCAN on nine mostly stiff crystals without moments, the gap's dE/d ln V was on average 1.0 eV from the measured one and its dE/dP 7 meV per GPa, though a soft crystal's error per GPa can be many times that."}, "notes": ["Its molecules, chains or layers are only weakly bound to one another, so the modulus, and any slope per GPa, is rough.", "The slopes leave out spin–orbit coupling, which can change them.", "The remaining notes are on the crystal's structure and ground state.", "Without spin–orbit coupling, a narrow gap in r²SCAN+rVV10 of a compound of Sb, Te, Hg or Tl can be too wide as well as too narrow.", "With spin–orbit coupling a gap in r²SCAN+rVV10 is usually too narrow, so it needn't be nearer the real one than the gap without."], "caution": "Some of these results are doubtful; see the notes after them.", "structure": {"cell": {"a": 3.54, "c": 22.029}, "sites": [["W", "1a", 0, 0, 0], ["Mo", "1a", 0, 0, 0.3557], ["Mo", "1b", "1/3", "2/3", 0.6777], ["Te", "1a", 0, 0, 0.5962], ["Te", "1a", 0, 0, 0.7592], ["Te", "1b", "1/3", "2/3", 0.0816], ["Te", "1b", "1/3", "2/3", 0.2743], ["Te", "1b", "1/3", "2/3", 0.4372], ["Te", "1b", "1/3", "2/3", 0.9183]], "relaxed_in": "r²SCAN+rVV10", "starting_structure": "a calculated one from the Alexandria database"}, "values": {"gap_slope_with_pressure_meV_per_GPa": -43.4, "gap_slope_with_log_volume_eV": 1.28, "least_direct_gap_slope_with_log_volume_eV": -1.23, "hydrostatic_bulk_modulus_GPa": 29.4}, "ground_state": {"method": "r²SCAN+rVV10", "program": "dft", "energy_above_hull_meV_per_atom": 22, "band_gap_eV": 0.93, "band_gap_with_spin_orbit_eV": 0.67, "magnetic_order": "none"}, "notes_on_the_results": {"notes": ["With 2% less and more volume (steps of 0.02 in ln V), and the shape and atoms relaxed, the pressure changes by +0.66 and −0.52 GPa, which is a bulk modulus of 29.4 GPa. Each 1% of volume changes a by 0.15% and c by 0.70%.", "The r²SCAN+rVV10 gap changes by −26 meV when squeezed and by +25 meV when stretched, so dE/d ln V is 1.28 eV and dE/dP is −43.4 meV per GPa.", "The least direct gap changes by +24 meV when squeezed and by −26 meV when stretched, so its dE/d ln V is −1.23 eV and its dE/dP is 42.0 meV per GPa.", "Its elastic constants didn't settle whether the structure is mechanically stable, and these results are for it with its symmetry kept."]}, "run_times": {"this_property": ["r²SCAN+rVV10 relaxation in a fixed cell, 7 runs (9 atoms, 225 k-points): from 10 s (1 step) to 20 s (5 steps) on 16 vCPUs (AMD EPYC), summing to 1.8 min.", "r²SCAN+rVV10 single point with band energies, 3 runs (9 atoms, 144 k-points, bands at 30 k-points): 23 to 24 s each on 4 vCPUs (AMD EPYC), summing to 71 s.", "Together these used 34 vCPU-minutes."]}}